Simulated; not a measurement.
{"formula": "VMoB3", "space_group": "Cmcm", "property": "optical response and colour of a metal", "method": {"name": "r²SCAN", "program": "dft", "known_error": "In our tests on 21 metals, its reflectance near 633 nm missed the measured one by 4 percentage points in the median, but by 19 to 28 in copper, TiN and AuAl₂, and in an earlier test by 38 in VN."}, "notes": ["The spectrum is that of independent particles, without local fields or spin–orbit coupling. The free electrons' damping isn't calculated, but taken as 0.1 eV. The transitions between bands are smeared by 0.1 eV, and their lifetimes, which would smooth peaks and dips, are left out.", "A reflectance is a flat surface's at normal incidence, and the colour is that of its mirror reflection in daylight. They and ε are means over polarisations. The film is free-standing and has that mean ε, and the sunlight is AM1.5G. The sphere is far smaller than the wavelength, and a value for a range is a mean over photon energy.", "The lowest plasmon is taken as the first energy at which ε₁ rises through zero with an ε₂ under 2, or under 5 if that zero is sharp."], "values": {"unscreened_plasma_energy_of_free_electrons_eV": 5.18, "least_unscreened_plasma_energy_over_polarisations_eV": 3.65, "polarisation_of_plasmon_and_onset": "along c", "lowest_plasmon_eV": null, "interband_onset_eV": null, "reflectance_percent": {"450 nm": 59, "550 nm": 58, "633 nm": 60, "650 nm": 60}, "permittivity_at_633_nm": {"ε1": -3.5, "ε2": 23}, "interband_ε2": {"0.5 eV": 94, "0.75 eV": 69, "1 eV": 55, "1.25 eV": 39, "1.5 eV": 31, "2 eV": 22, "3 eV": 13, "5 eV": 9.9}, "plasmonic_quality_−ε1/ε2_at_633_nm": 0.15, "colour_CIELAB": {"L*": 81, "a*": 0, "b*": 0, "C*": 0}, "sunlight_absorbed_by_an_opaque_piece_percent": 34, "daylight_through_a_10_nm_film_percent": 19, "width_of_hyperbolic_range_eV": 0.0, "absorption_of_a_small_sphere_in_water_um2_per_um3": {"400 to 700 nm": 14, "700 to 1350 nm": 3.8}, "mean_interband_ε2_from_800_to_2500_nm": 54}, "structure": {"cell": {"a": 3.12, "b": 18.671, "c": 3.021}, "sites": [["V", "4c", 0, 0.2039, 0.25], ["Mo", "4c", 0, 0.9265, 0.25], ["B", "4c", 0, 0.3262, 0.25], ["B", "4c", 0, 0.5238, 0.25], ["B", "4c", 0, 0.6215, 0.25]], "relaxed_in": "r²SCAN", "starting_structure": "a calculated one from the Alexandria database"}, "ground_state": {"method": "r²SCAN", "program": "dft", "energy_above_hull_meV_per_atom": 94, "magnetic_order": "none"}, "notes_on_the_results": {"notes": ["The free electrons' plasma energy is 5.18 eV (5.4 along a, 3.7 along b and 6.2 along c). The plasmon is given for light polarised along c, where the crystal conducts best. That polarisation's ε₁ first rises through zero at 3.58 eV, but with an ε₂ of 9.2 that is too damped to count as a plasmon. That polarisation has no plasmon up to 24 eV.", "Up to 8 eV, the mean ε₂ of the transitions between bands has a local peak of 12 at 5.8 eV. For light polarised along c, the ε₂ of the transitions between bands is already over 1 at 0.3 eV, the lowest energy that is looked at, so no onset is given.", "At 633 nm, by axis, ε is 0.91 + 27i along a, −3.2 + 23i along b and −8.3 + 18i along c. Depending on the polarisation, it reflects 58% along a, 58% along b and 63% along c, a contrast of 4 points by the unrounded values.", "The absorption of a small sphere of it in water has no strong, clear peak between 0.5 and 5 eV, but rises to 39 μm² per μm³ by 5 eV. The sphere's plasmon needs ε₁ near −3.5 and a small ε₂.", "From 5.82 eV to 7.08 eV, ε₁ is negative for one polarisation and positive for another, and that is the widest of several such stretches. But to count as hyperbolic it has to be larger in size than ε₂ in both, and no such range is 0.05 eV wide. Within that stretch it comes nearest at 6.07 eV, where ε is 0.28 + 9.9i along a, −1.1 + 11i along b and 1.3 + 12i along c."]}, "run_times": {"this_property": ["r²SCAN single point with independent-particle optics (10 atoms, 630 k-points, 315-point k-mesh for the optics, 90 bands, k·p interpolation between the k-points): 1.7 min on 4 vCPUs (Intel Xeon)."]}}